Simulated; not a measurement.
{"formula": "Rb2CuHCl6", "space_group": "I4/mmm", "property": "Bader charges", "method": {"name": "r²SCAN+rVV10, with Bader's analysis of the density", "program": "our DFT code", "known_error": "In our tests on over 100 crystals, our DFT code's and VASP's mean charges of an element differed by 0.01 e in the median, and by about 0.3 e at most, in perchlorates, where our DFT code's match a calculation with all the electrons."}, "notes": ["Sites are numbered by element in the order of the structure's list, and are given only where an element's atoms differ by 0.05 e or more.", "A Bader charge is not an oxidation state: in a salt it's usually smaller, and in an alloy it also counts how the atoms share the space.", "Our own script averages the atoms' charges, and gives any maximum of the density on a bond between two like atoms of a non-metal or metalloid to those atoms."], "caution": "The crystal's structure or ground state is in some doubt; see the notes after the results.", "structure": {"cell": {"a": 7.263, "c": 9.14}, "sites": [["Rb", "4d", 0, 0.5, 0.25], ["Cu", "2a", 0, 0, 0], ["H", "2b", 0, 0, 0.5], ["Cl", "4e", 0, 0, 0.3291], ["Cl", "8h", 0.2113, 0.2113, 0]], "relaxed_in": "r²SCAN+rVV10", "starting_structure": "a calculated one from the Alexandria database"}, "values": {"mean_charges_e": {"Rb": 0.88, "Cu": 1.01, "H": 0.42, "Cl": -0.53}, "charges_of_unlike_sites_e": {"Cl1": -0.59, "Cl2": -0.5}, "mean_basin_volumes_Å3": {"Rb": 27.5, "Cu": 10.5, "H": 2.4, "Cl": 28.9}}, "ground_state": {"method": "r²SCAN+rVV10", "program": "our DFT code", "energy_above_hull_meV_per_atom": 3, "magnetic_order": "none"}, "notes_on_the_results": {"notes": ["The remaining notes are on the crystal's structure and ground state.", "At its size, the gap in r²SCAN+rVV10 is typically 20 to 40% too narrow, by our tests, and can be under half the real one."]}, "run_times": {"this_property": ["Our DFT code, r²SCAN+rVV10 single point with Bader charges (10 atoms, 192 k-points): 19 s on 4 vCPUs (Intel Xeon)."]}}